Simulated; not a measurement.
{"formula": "Cu4Zr7S16", "space_group": "R3m", "property": "point defect", "of": {"defect": "Nb on Zr's site", "site": ["Zr", "9b", 0.1616, 0.8384, 0.3891]}, "method": {"name": "DD-RSH-CAM supercell at one k-point, with the atoms held where r²SCAN left them after a search in PBEsol, and corrected for its size", "program": "VASP 6.6.1, with our DFT code for the band gap and the permittivities, our DFT code for the step to the valence-band top, and pydefect 0.10.1 for the correction", "known_error": "Seventeen donors' levels were 0.19 eV from measured ones on average, but the six deeper than 0.1 eV were 0.4 off and the worst 1.7. Any check of this hybrid's levels against measurement, here or in the notes, used r²SCAN's step from the supercell's highest filled level to the valence-band top. None was repeated with the hybrid's own step, which is used here. That step is calculated in our DFT code, and is taken to be the same in VASP."}, "notes": ["Charges from +1 to −1 were calculated, in a supercell of 81 atoms whose images lie 12.7 Å apart. There, at one mean-value k-point, away from Γ, VASP relaxed 13 defect structures with PBEsol, and then, with r²SCAN, the best at each charge that the defect held. A relaxation stops, often at its first step in the second functional, once it is predicted to gain under 4 meV more in the first or 8 meV in the second, and that gain is counted. One that runs out of steps may have up to 50 meV left. The size correction (after Kumagai and Oba) uses a static permittivity of 18 to 30 by axis, from our DFT code's perturbation theory with r²SCAN. That functional gives this crystal a direct gap of only 0.46 eV, so the permittivity is a rough one, from a coarse k-mesh that avoids the points of high symmetry. Of three sites it is on the one that is lowest at a charge of +1, by 0.11 and 0.12 eV in PBEsol. Its other charges were started only there, and on another site its levels may differ.", "Where Nb has a partly filled d or f shell, its levels are less sure, since its structures and spins come from semilocal functionals, and a hybrid too can misplace such a shell.", "Each charge's spin was chosen at a k-point that splits degenerate levels, and in PBEsol unless another came close there, so a higher one may be the true one. Only the nearest neighbours are listed, so longer bonds may be left out.", "The remaining notes are on the crystal's structure and ground state.", "r²SCAN puts Cu's and Ag's filled d levels too high, so such a compound's gap is typically 0.6 to 1.1 eV too narrow, and can close."], "caution": "Some of these results are doubtful; see the notes after them.", "structure": {"cell": {"a": 7.424, "c": 35.788}, "sites": [["Cu", "3a", 0, 0, 0], ["Cu", "3a", 0, 0, 0.119], ["Cu", "3a", 0, 0, 0.2866], ["Cu", "3a", 0, 0, 0.6202], ["Zr", "3a", 0, 0, 0.8099], ["Zr", "9b", 0.1616, 0.8384, 0.3891], ["Zr", "9b", 0.1676, 0.8324, 0.8931], ["S", "3a", 0, 0, 0.1845], ["S", "3a", 0, 0, 0.4304], ["S", "3a", 0, 0, 0.6838], ["S", "3a", 0, 0, 0.9341], ["S", "9b", 0.1612, 0.8388, 0.7658], ["S", "9b", 0.1678, 0.8322, 0.2642], ["S", "9b", 0.1694, 0.8306, 0.0176], ["S", "9b", 0.1743, 0.8257, 0.5178]], "relaxed_in": "r²SCAN", "starting_structure": "a guess, made by putting other elements into another crystal's structure, and relaxing or resizing it with learned potentials"}, "values": {"host_band_gap_eV": 1.32, "stable_charges": [1, 0, -1], "transition_levels": [{"charges": "+1/0", "above_valence_band_eV": 0.86, "below_conduction_band_eV": 0.46}, {"charges": "0/-1", "above_valence_band_eV": 1.28, "below_conduction_band_eV": 0.05}]}, "ground_state": {"method": "r²SCAN", "program": "our DFT code", "energy_above_hull_meV_per_atom": 0, "magnetic_order": "none"}, "notes_on_the_results": {"notes": ["Those differ slightly, which adds to the error of any difference between the runs, and can by itself fail a check.", "VASP then ran DD-RSH-CAM on four of the defect's structures and on the perfect cell, with the atoms held. Those are the states that were stable in r²SCAN or might become so, with any other spin that lay lowest in PBEsol but that neither of the two could hold, and the hybrid hasn't tested any other charge. The valence-band top is the perfect cell's highest level, moved by DD-RSH-CAM's own step from its k-point to the true top, and the gap of 1.3 eV is DD-RSH-CAM's by our DFT code. The step from the perfect cell's highest filled level to the valence-band top is 0.12 eV, by two DD-RSH-CAM runs in our DFT code on r²SCAN's structures: the perfect supercell at its one k-point, and the crystal's own cell on a k-mesh. Having only one k-point shifts that level, usually downwards through the exact exchange, and counting the step from it cancels that error. DD-RSH-CAM's share of exact exchange falls from 100% at short range to 10% at long range, which is the inverse of the crystal's electronic permittivity, and is half way between at 0.4 Å. Where a band edge is made of d levels whose shell isn't full, DD-RSH-CAM's gap can be far too wide: by 1 to 3 eV in the monoxides from MnO to NiO (Liu et al., 2020, J. Phys.: Condens. Matter 32, 015502). In our tests it is 0.7 eV too wide in TiO₂, whose shell is empty, and in LiCoO₂, whose cobalt has no moment, it is 6.5 eV where HSE06 gives 4.2. In our tests DD-RSH-CAM gives Cu₂O its measured gap, but makes those of CuCl, CuBr and CuI 0.5 to 0.8 eV too wide.", "As the Fermi level rises through the gap, the defect's charge goes from +1 to 0, then −1. (+1/0) lies 0.86 eV above the valence-band top and 0.46 eV below the conduction-band bottom. (0/−1) lies 1.28 eV above the valence-band top and 0.05 eV below the conduction-band bottom.", "Counting from the valence-band top, the study from r²SCAN's energies, in HSE06's gap of 1.1 eV, has (+1/0) at 0.95 eV. That puts (+1/0) 0.14 eV below HSE06's conduction-band bottom.", "At a charge of +1, it has 6 S at 2.38 to 2.61 Å, where Zr had 6 S at 2.50 to 2.65 Å. At a charge of 0, with one unpaired electron and 80% of the atoms' spin on one Nb, it has 6 S at 2.40 to 2.65 Å, where Zr had 6 S at 2.50 to 2.65 Å. At a charge of −1, with two unpaired electrons and 74% of the atoms' spin on one Nb, it has 6 S at 2.43 to 2.66 Å, where Zr had 6 S at 2.50 to 2.65 Å.", "The level (0/−1) lies so near the conduction-band bottom that the charge −1 may not be stable."]}, "run_times": {"this_property": ["Our DFT code, r²SCAN DFPT permittivity and Born charges with their ground state (27 atoms, 108 k-points, further k-points of its own for the field's response): 7.3 min on 16 vCPUs (Intel Xeon).", "Our DFT code, RPA@r²SCAN dielectric matrix at one q-point with its ground state (27 atoms, 4 k-points, 2,375 empty bands, 100 eV screening cutoff): 3.8 min on 16 vCPUs (Intel Xeon).", "Our DFT code, DD-RSH-CAM single point (27 atoms, 32 k-points): 4.7 min on 32 vCPUs (Intel Xeon).", "Our DFT code, r²SCAN single point (27 atoms, 25 k-points): 12 s on 4 vCPUs (AMD EPYC).", "Our DFT code, HSE06 single point (27 atoms, 32 k-points): 97 s on 32 vCPUs (Intel Xeon).", "Our DFT code, r²SCAN single point with band energies (27 atoms, 32 k-points, bands at 4 k-points): 12 s on 4 vCPUs (AMD EPYC).", "Our DFT code, r²SCAN DFPT permittivity and Born charges with their ground state (27 atoms, 25 k-points): 15 min on 16 vCPUs (AMD EPYC).", "Our DFT code, r²SCAN DFPT Γ-point phonons with their ground state (27 atoms, 25 k-points): 4.1 h on 16 vCPUs (Intel Xeon).", "pydefect, finite-size charge corrections, 21 runs: 2 to 4 s each on 4 vCPUs (AMD EPYC), summing to 53 s.", "Our DFT code, DD-RSH-CAM single point of the perfect supercell for the step to the valence-band top (81 atoms, 1 k-point): 40 s on 16 vCPUs (Intel Xeon).", "Our DFT code, DD-RSH-CAM single point with band edges for the step to the valence-band top (27 atoms, 48 k-points): 1.8 min on 16 vCPUs (Intel Xeon).", "Its runs, timed or not, include those on the perfect crystal, and the semilocal search for the defect's structures."]}}